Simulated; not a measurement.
{"material": "amorphous B₇₆H₂₄ at 2.201 g/cm³", "family": "covalent amorphous films", "design": {"base": "B", "second": "H", "second_percent": 24, "third": null, "third_percent": 0, "fourth": null, "fourth_percent": 0, "packing": 102}, "nominal_atomic_percent": {"B": 76.0, "H": 24.0}, "method": "One cell of this glass, which learned potentials quenched from the melt and DFT then relaxed. One cell's values scatter about the glass's. Springs hindered gas molecules from forming while it was hot, and where there is Si they also hinder any O from bonding to C or H. The density is an input. So fast a quench leaves far more dangling bonds than a real film has, and the composition may really crystallise or unmix. VASP then calculated the cells in r²SCAN+rVV10 at one k-point, without spin. A cell counts as relaxed if no force is over 0.15 eV/Å. A learned potential proposes how the ions follow a strain or a field, and directions in which it slides are pinned. That can leave one cell's modulus a fifth too high. The moduli are Voigt's averages, an upper bound. Neighbours are counted within 0.4 Å of the sum of their covalent radii but not across four-membered rings, and their means are over the atoms other than hydrogen. The mean bond length averages each kind of bond's median, and leaves out bonds to hydrogen. The formation energy is from the elements' crystals and molecules, whose runs had their own cutoff and k-meshes, with no correction. The electrons' responses are plain r²SCAN's. The spectrum is of independent electrons on a finer mesh, with the empty bands raised by HSE06's shift. The index is at 633 nm, from ε∞ in a finite field, with that spectrum's dispersion. A defect's absorption can pull a cell's index below √ε∞.", "check_against_measurements": {"summary": "Against measurements on deposited films, at their measured densities, this method's mean error, and its root-mean-square error in a change, were: Young's modulus 15% high and 31% (9 cases, and 4 with no value); index 31% high and 76% (10 cases, and 7 with no value); dielectric constant κ 4% low and 23% (13 cases, and 1 with no value). Over amorphous materials of all sorts, they were 1% high and 2% for 50 bond lengths, and 1% high and 13% for 53 coordination numbers. The index did no better than predicting no change. No formation energy or thermal conductivity was compared.", "properties": {"Young's modulus": {"bar": "missed, with an error in a change of 31%, against a bar of 22% and 143% for predicting no change", "least_change_taken_as_resolved": "37%"}, "dielectric constant κ": {"bar": "missed, with an error in a change of 23%, against a bar of 15% and 40% for predicting no change", "least_change_taken_as_resolved": "27%"}, "mean bond length": {"bar": "missed, with an error in a change of 2.7% among films, against a bar of 2% and 22% for predicting no change", "least_change_taken_as_resolved": "4%"}, "mean coordination number": {"bar": "missed, with an error in a change of 13% (15% among films), against a bar of 10% and 69% for predicting no change", "least_change_taken_as_resolved": "17%"}}, "failed": {"refractive index": "an error in a change of 76%, against a bar of 3.5% and 18% for predicting no change"}}, "caution": "Some of these results are doubtful; see the notes after them.", "atoms_in_the_cell": {"B": 93, "H": 29}, "density_g_per_cm3": 2.201, "youngs_modulus_gpa": 295.578, "mean_coordination": 6.333, "mean_bond_length_angstrom": 1.768, "formation_energy_ev_per_atom": 0.123, "pressure_gpa": 13.721, "bulk_modulus_gpa": 177.46, "shear_modulus_gpa": 120.901, "hse06_gap_between_levels_at_gamma_ev": 0.714, "failures": ["It gave no response to a field. Its Born charges missed their sum rule by over 0.1 e an atom, as a stalled run's can, and it is left out."], "structure_from_the_learned_potential": {"cubic_cell_side_angstrom": 9.207, "positions_angstrom": {"B": [[5.196, 7.674, 4.673], [3.338, 4.218, 9.019], [3.494, 5.816, 6.349], [1.857, 0.341, 1.823], [8.176, 7.004, 1.61], [3.853, 7.569, 3.367], [9.076, 1.934, 3.718], [3.66, 8.674, 8.822], [6.781, 7.061, 3.91], [6.588, 6.914, 2.227], [0.441, 3.046, 5.017], [1.599, 7.907, 2.135], [0.573, 8.362, 6.921], [8.387, 2.779, 2.374], [8.299, 0.04, 6.439], [3.509, 1.097, 1.925], [3.5, 4.278, 7.137], [4.168, 0.141, 3.436], [1.02, 4.843, 5.078], [3.714, 8.822, 7.144], [0.38, 8.339, 8.666], [2.683, 0.73, 0.366], [6.259, 5.492, 6.171], [0.019, 8.767, 5.047], [1.917, 5.405, 0.224], [8.548, 4.494, 5.002], [8.518, 5.327, 7.874], [5.787, 6.023, 4.729], [7.764, 4.602, 0.16], [8.001, 3.134, 4.14], [5.294, 8.676, 0.475], [1.027, 5.664, 7.889], [6.75, 7.096, 8.307], [6.757, 8.258, 6.984], [6.739, 8.683, 8.781], [1.126, 4.76, 1.556], [8.41, 7.6, 6.099], [8.65, 4.292, 1.501], [5.38, 6.124, 8.782], [0.649, 3.156, 1.296], [6.465, 3.494, 8.757], [4.966, 5.397, 7.177], [0.027, 5.805, 4.038], [1.952, 4.235, 7.958], [5.235, 8.434, 6.274], [3.126, 5.934, 3.394], [1.611, 5.194, 3.375], [7.101, 6.19, 0.546], [2.234, 8.302, 6.262], [8.236, 0.2, 9.198], [8.501, 7.369, 4.351], [6.24, 3.931, 6.971], [4.366, 0.867, 0.451], [7.764, 8.052, 2.903], [9.153, 5.623, 2.359], [2.627, 7.019, 0.82], [1.548, 2.218, 3.837], [6.128, 4.772, 0.6], [6.467, 5.461, 3.217], [5.159, 7.732, 1.949], [5.512, 4.335, 2.173], [1.992, 3.729, 4.305], [2.81, 0.808, 6.044], [7.409, 0.646, 7.727], [0.17, 7.277, 2.785], [5.019, 4.435, 8.512], [4.362, 7.205, 0.433], [1.799, 8.45, 0.466], [9.18, 0.584, 7.788], [4.116, 1.328, 4.774], [1.661, 8.98, 4.868], [3.752, 7.403, 6.181], [3.805, 6.564, 1.914], [7.856, 3.778, 7.814], [1.913, 5.196, 6.456], [2.556, 1.011, 4.27], [4.611, 0.821, 6.323], [4.474, 5.13, 0.845], [7.714, 4.8, 6.407], [7.509, 6.453, 6.918], [5.114, 0.385, 1.945], [1.771, 6.963, 8.642], [2.522, 8.771, 3.297], [4.056, 6.391, 4.729], [7.959, 4.66, 3.266], [8.117, 7.651, 0.077], [2.233, 6.772, 7.052], [1.904, 3.539, 2.563], [0.829, 1.948, 2.375], [3.905, 4.852, 2.381], [5.398, 0.223, 4.851], [4.859, 4.879, 3.817], [9.026, 6.957, 7.757]], "H": [[3.213, 3.142, 0.264], [8.295, 0.853, 0.951], [8.671, 0.84, 3.828], [2.268, 1.682, 6.622], [4.457, 2.411, 4.485], [4.757, 1.771, 9.033], [6.457, 0.628, 4.536], [3.513, 2.197, 2.3], [5.014, 1.666, 7.019], [1.39, 3.21, 7.947], [5.657, 3.161, 2.251], [0.719, 2.71, 0.218], [0.655, 0.776, 1.887], [3.038, 3.644, 4.807], [7.562, 9.191, 2.738], [6.363, 2.436, 0.021], [4.807, 3.91, 4.477], [0.681, 1.509, 7.76], [0.497, 2.567, 6.094], [5.871, 3.062, 6.274], [8.587, 2.874, 7.702], [6.046, 1.054, 2.228], [7.477, 2.23, 1.869], [3.729, 3.271, 6.578], [8.315, 0.655, 5.375], [2.205, 1.57, 8.914], [3.139, 3.764, 2.195], [6.975, 2.7, 4.544], [6.796, 1.592, 7.464]]}}, "structure_relaxed_by_dft": {"cubic_cell_side_angstrom": 9.207, "positions_angstrom": {"B": [[5.132, 7.715, 4.644], [3.28, 4.19, 9.041], [3.472, 5.857, 6.358], [1.879, 0.321, 1.801], [8.215, 6.966, 1.6], [3.742, 7.572, 3.407], [9.088, 1.864, 3.765], [3.654, 8.682, 8.792], [6.818, 7.033, 3.856], [6.598, 6.868, 2.202], [0.446, 3.068, 5.061], [1.666, 7.876, 2.15], [0.638, 8.376, 6.935], [8.377, 2.689, 2.42], [8.422, 0.032, 6.418], [3.535, 1.081, 1.885], [3.434, 4.301, 7.165], [4.261, 0.101, 3.431], [1.035, 4.891, 5.097], [3.726, 8.858, 7.112], [0.399, 8.33, 8.681], [2.704, 0.728, 0.348], [6.143, 5.484, 6.134], [9.171, 9.116, 4.757], [1.89, 5.379, 0.247], [8.535, 4.496, 5.025], [8.261, 5.514, 8.034], [5.758, 6.081, 4.677], [7.694, 4.536, 0.233], [8.032, 3.09, 4.205], [5.29, 8.617, 0.42], [0.922, 5.642, 7.986], [6.817, 6.977, 8.26], [6.817, 8.217, 6.952], [6.778, 8.623, 8.767], [1.111, 4.728, 1.598], [8.455, 7.605, 6.027], [8.601, 4.262, 1.588], [5.392, 6.056, 8.822], [0.617, 3.134, 1.342], [6.452, 3.446, 8.747], [4.927, 5.373, 7.208], [0.035, 5.854, 4.091], [1.893, 4.261, 7.971], [5.264, 8.451, 6.28], [3.121, 5.908, 3.414], [1.584, 5.199, 3.408], [7.058, 6.139, 0.539], [2.244, 8.383, 6.197], [8.257, 0.198, 9.178], [8.541, 7.489, 4.306], [6.222, 3.944, 6.987], [4.4, 0.846, 0.407], [7.765, 8.031, 2.841], [9.15, 5.596, 2.41], [2.58, 6.986, 0.848], [1.578, 2.227, 3.844], [6.046, 4.695, 0.632], [6.445, 5.435, 3.22], [5.171, 7.723, 1.892], [5.453, 4.306, 2.177], [1.967, 3.721, 4.339], [2.902, 0.885, 6.021], [7.462, 0.588, 7.671], [0.194, 7.271, 2.783], [4.96, 4.37, 8.498], [4.348, 7.132, 0.447], [1.847, 8.44, 0.445], [0.033, 0.584, 7.793], [4.175, 1.343, 4.778], [1.643, 8.994, 4.828], [3.793, 7.428, 6.176], [3.759, 6.609, 1.938], [7.812, 3.852, 7.809], [1.848, 5.261, 6.52], [2.614, 1.044, 4.215], [4.676, 0.861, 6.301], [4.395, 5.138, 0.831], [7.66, 4.857, 6.397], [7.492, 6.528, 6.803], [5.135, 0.355, 1.915], [1.76, 6.956, 8.642], [2.563, 8.828, 3.289], [4.036, 6.435, 4.744], [7.95, 4.657, 3.316], [8.166, 7.649, 0.099], [2.31, 6.873, 7.107], [1.885, 3.513, 2.583], [0.815, 1.893, 2.4], [3.828, 4.825, 2.385], [5.457, 0.21, 4.837], [4.817, 4.903, 3.803], [9.15, 6.974, 7.749]], "H": [[3.159, 3.127, 0.32], [8.304, 0.9, 0.896], [8.576, 0.705, 3.81], [2.338, 1.756, 6.577], [4.457, 2.437, 4.455], [4.797, 1.756, 9.005], [6.535, 0.578, 4.532], [3.553, 2.166, 2.299], [5.09, 1.671, 7.029], [1.344, 3.228, 7.974], [5.534, 3.124, 2.315], [0.718, 2.663, 0.276], [0.654, 0.718, 1.898], [3.037, 3.672, 4.798], [7.55, 9.163, 2.635], [6.454, 2.361, 9.178], [4.776, 3.964, 4.503], [0.671, 1.558, 7.799], [0.534, 2.564, 6.12], [5.872, 3.088, 6.263], [8.611, 3.012, 7.633], [6.068, 1.032, 2.162], [7.461, 2.159, 1.909], [3.692, 3.323, 6.568], [8.44, 0.834, 5.502], [2.194, 1.575, 8.93], [3.139, 3.667, 2.237], [7.014, 2.644, 4.633], [6.856, 1.543, 7.402]]}}, "notes_on_the_results": {"known_limit": "A later test found that the cells of amorphous B₇₆H₂₄ at 2.201 g/cm³ (a packing of 102) have partly unmixed. On average, B is 95% of the atoms in a cell's richer half and 58% in the other, where a random mix would give about 82% and 69%. The means over the cells may therefore depend on their size, and needn't be a uniform film's. "}, "run_times": ["melt and quenches on learned NEPs in LAMMPS, and an anneal on PET-MAD-S 1.6, 6 runs (120 to 122 atoms): 4,497 to 4,666 s each on 4 vCPUs (Intel Xeon).", "r²SCAN+rVV10 relaxation in VASP, 6 runs (120 to 122 atoms): 427 to 1,267 s each on 16 vCPUs (AMD EPYC, Intel Xeon).", "r²SCAN response to a field in VASP, 4 runs (120 to 122 atoms): 647 to 937 s each on 16 vCPUs (AMD EPYC).", "r²SCAN+rVV10 force constants in VASP, 2 runs (120 atoms): 466 to 569 s each on 16 vCPUs (AMD EPYC).", "r²SCAN+rVV10 elastic constants in VASP, 6 runs (120 to 122 atoms): 604 to 1,191 s each on 16 vCPUs (AMD EPYC, Intel Xeon).", "HSE06 levels in VASP, 4 runs (120 to 122 atoms): 41 to 96 s each on 16 vCPUs (AMD EPYC, Intel Xeon).", "r²SCAN optical spectrum in VASP, 4 runs (120 to 122 atoms): 112 to 148 s each on 16 vCPUs (AMD EPYC, Intel Xeon).", "a step, with no result: 4,518 s on 16 vCPUs (AMD EPYC).", "r²SCAN+rVV10 force constants in VASP, with no result: 525 s on 16 vCPUs (AMD EPYC)."]}